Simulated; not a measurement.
{"formula": "Ba2GaBiO", "space_group": "P2_1/m", "property": "lattice thermal conductivity", "of": {"temperature_K": 600}, "method": {"name": "the phonons' Boltzmann equation with three-phonon, four-phonon and isotope scattering, and wave-like tunnelling between branches, on forces from r²SCAN+rVV10", "program": "The DFT code, phono3py 4.13 and FourPhonon 1.3, with our own scripts for the force constants", "known_error": "In our tests near 300 K, some in PBEsol, crystals that were too anharmonic for this method or had imaginary modes came out at 0.3 to 4 times the measured value."}, "notes": ["The crystal is taken as perfectly ordered, and any mixing of its elements on one kind of site, as in a solid solution, would usually lower the conductivity, and greatly if their masses differ widely.", "An element's sites are numbered in the order in which the structure lists them.", "Wavevectors q are in the reciprocal axes of the conventional cell.", "The vibrations are calculated without spin–orbit coupling, which can shift them with such heavy atoms.", "The remaining notes are on the crystal's structure and ground state.", "Without spin–orbit coupling, the gap in r²SCAN+rVV10 of a compound of Pb, Bi or Po can be far wider than the real one, as it is in PbTe and Bi₂Te₃."], "caution": "Some of these results are doubtful; see the notes after them.", "values": {"conductivity_W_per_m_K": null}, "structure": {"cell": {"a": 6.906, "b": 4.588, "c": 10.061, "beta": 104.83}, "sites": [["Ba", "2e", 0.1881, 0.25, 0.4097], ["Ba", "2e", 0.7008, 0.25, 0.9079], ["Ga", "2e", 0.646, 0.25, 0.3264], ["Bi", "2e", 0.1723, 0.25, 0.7903], ["O", "2e", 0.3727, 0.25, 0.2243]], "relaxed_in": "r²SCAN+rVV10", "starting_structure": "a calculated one from the Alexandria database"}, "ground_state": {"method": "r²SCAN+rVV10", "program": "dft", "energy_above_hull_meV_per_atom": 68, "magnetic_order": "none"}, "notes_on_the_results": {"notes": ["The conductivity isn't settled, since in displacements as large as thermal motion's at 600 K the cubic forces are 30.6% of the harmonic ones, and we trust force constants of the lattice at rest only up to 30%. Its phonons' widths are on average 4.4% of their frequencies. The fitted force constants give no imaginary phonon.", "The solution itself came to 1.04 W/(m K), as a mean over directions. That and the figures below may be far off, and count as no values. In our tests, crystals that were too anharmonic mostly came out at 0.4 to 0.9 times their measured conductivities, but CuI at 4 times. The force constants were fitted to the forces in 142 randomly displaced supercells, with Born charges found by perturbation theory with r²SCAN.", "By direction, the solution came to 0.93 W/(m K) along a, 1.37 along b and 0.79 along c, and its principal values are 0.77, 1.00 and 1.37. The lowest lies 19° from c.", "The heat capacity is 1.32 MJ/(m³ K). In displacements as large as classical thermal motion's, the cubic forces are 31% of the harmonic ones. The strongest bonds set that figure, which says little of a loosely held atom. Over all the modes, most of which carry little heat, the phonons' widths are on average 4.4% of their frequencies, and would be 2.9% without four-phonon scattering. Four-phonon collisions make 13% of the scattering of those that carry the heat.", "Half of the heat is carried by phonons below 32 cm⁻¹, and nine tenths below 78, in a spectrum that reaches 510 and whose widest gap runs from 317 to 458. Half is carried by free paths of over 16 nm, in modes that hold 1.2% of the heat capacity. Half is carried by phonons that are faster than 1.7 km/s, and half by those that live longer than 8.4 ps. These medians follow whichever modes still carry the heat, so more scattering can raise them.", "By frequency, in steps of 20 cm⁻¹ from zero, the shares of the heat are 28, 36, 19, 7, 4 and 1%, with 4% above 120. By branch, counted from the lowest at each wavevector, the first 6 carry 27, 22, 22, 7, 3 and 3%, and the other 24 together 16%.", "These are the 8 modes with the largest shares of the heat on this mesh of 945 wavevectors, each with its number of equivalent wavevectors, its frequency, speed and lifetime, and their joint share: branch 3 at q = (0, 1/15, 0), ×2, 16 cm⁻¹, 3.3 km/s, 46 ps, 2.6%; branch 1 at q = (0, 1/15, 0), ×2, 9 cm⁻¹, 1.8 km/s, 130 ps, 2.1%; branch 3 at q = (0, 0, 1/7), ×2, 15 cm⁻¹, 3.1 km/s, 34 ps, 1.7%; branch 3 at q = (1/9, 1/15, 0), ×4, 24 cm⁻¹, 3.2 km/s, 17 ps, 1.7%; branch 3 at q = (1/9, 0, 0), ×2, 17 cm⁻¹, 3.1 km/s, 27 ps, 1.5%; branch 2 at q = (0, 1/15, 1/7), ×4, 12 cm⁻¹, 1.7 km/s, 58 ps, 1.5%; branch 3 at q = (1/9, 1/15, −1/7), ×4, 24 cm⁻¹, 3.0 km/s, 16 ps, 1.4%; branch 1 at q = (1/9, 1/15, 0), ×4, 13 cm⁻¹, 2.0 km/s, 32 ps, 1.2%. The modes nearest Γ also stand for the longer waves that the mesh misses, so their shares, and those of the lowest frequencies, depend on the mesh.", "It would be 21% higher without four-phonon scattering, the same with one isotope of each element, and 1% lower by relaxation times, which treat every collision as resisting the flow. Tunnelling between modes gives 9% of it, or 0.10 W/(m K), which is left out of the shares of the heat above. Our own correction for the longest sound waves, which phono3py's mesh samples poorly, gives 10% of the conductivity. In grains of 100 nm, whose walls scatter every phonon, it is 0.84 W/(m K), or 81% as much. That includes 0.10 W/(m K) of tunnelling, which was calculated again with the walls' scattering added to the modes' widths. Of the heat in those grains, tunnelling aside, half is carried below 37 cm⁻¹ and nine tenths below 84, and the lowest three branches carry 64%. With tunnelling, the conductivity within such a grain is 0.76 W/(m K) along a, 1.09 along b and 0.63 along c. Tunnelling isn't calculated again for the mean values without four-phonon scattering and with one isotope of each element, but is held at 0.10 W/(m K).", "By the fitted force constants, the lowest optical mode at Γ is 39 cm⁻¹, moving the atoms mostly along a, with 45% of its kinetic energy on Bi and 44% on Ba (26% on Ba1 and 18% on Ba2); and the lowest mode of the waves that double the cell, at q = (0, 0, 1/2), is 21 cm⁻¹, moving the atoms mostly along a, with 45% of its kinetic energy on Ba (35% on Ba1 and 10% on Ba2), 37% on Bi and 14% on Ga. Under 40 cm⁻¹ the fit can be off by tens of cm⁻¹, and can hide a weak instability. A mode can be low because its atoms are heavy, so these shares needn't show which atom is held most loosely.", "At 600 K its phonons are strongly damped. Heat then also shifts their frequencies, which is left out, and can change the value by a third or more.", "A separate calculation of its harmonic spectrum, by frozen waves, found no imaginary mode at its own wavevectors."]}, "run_times": {"this_property": ["Drawing of randomly displaced supercells: 1 s on 4 vCPUs (AMD EPYC).", "r²SCAN+rVV10 single point, 146 runs: from 13 s (30 atoms, 24 k-points) to 79 s (50 atoms, 40 k-points) on 16 vCPUs (AMD EPYC), summing to 77 min.", "r²SCAN DFPT permittivity and Born charges with their ground state (10 atoms, 120 k-points, further k-points of its own for the field's response): 1.9 min on 16 vCPUs (AMD EPYC).", "phono3py and FourPhonon, phonon Boltzmann transport with three-phonon scattering and randomly sampled four-phonon processes, after a fit of force constants to given forces (10 atoms, 945 three-phonon q-points): 6.7 min on 16 vCPUs (AMD EPYC).", "Together these used 23 vCPU-hours."]}}